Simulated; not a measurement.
{"series": "Ions by the loss of O from WO(NMe2)ₙ, in the gas", "what_changes": "the number of NMe2 ligands, n", "about": "These values are gathered from the members' own records, and the series may have further members that aren't given here. A pair of members is compared in the methods that have both. The methods disagree on it if two put it in opposite orders, each by more than any stated margin, and it's otherwise too close to tell if one is within that margin. Signs are counted likewise. A percentage is null where the mean size is within the margin. Agreement between methods doesn't show that they're right.", "quantities": [{"quantity": "the threshold at 0 K of dissociative attachment, with the electron on what is lost, in eV", "methods_and_checks": ["A threshold is the least energy that an electron has to bring for the parts at rest, with no barrier or resonance calculated, and a negative one means that the step gives out energy. Single points in PySCF, in a triple-zeta basis with diffuse functions (quadruple zeta for CCSD(T)), on ωB97X-D3(BJ) structures, with a shared spin–orbit shift and, unless the value is vertical, zero-point energy. A member may never have been made. Each ion has the lowest form that any start reached. Other isomers weren't searched for, and may lie lower. Thresholds of attachment aren't checked against measurements."], "members": [{"member": "e⁻ + WO → W + O⁻", "note": "The methods disagree on the spin of WO: the singlet is lower in r²SCAN-D4, by up to 0.03 eV. The relaxed WO is taken as the triplet in every method. CCSD(T) is unsure, since its triples move it by 0.64 eV for this value. Its own record has more doubts.", "ωB97M-V": 5.84, "PBE0-D3(BJ)": 5.44, "r²SCAN-D4": 5.44, "B2GP-PLYP-D3(BJ)": 6.26, "CCSD(T)": 6.01}, {"member": "e⁻ + WO(NMe2) → W(NMe2) + O⁻", "ωB97M-V": 5.67, "PBE0-D3(BJ)": 6.01, "r²SCAN-D4": 6.3, "B2GP-PLYP-D3(BJ)": 6.09, "CCSD(T)": 5.89}, {"member": "e⁻ + WO(NMe2)2 → W(NMe2)2 + O⁻", "note": "The methods disagree on the spin of W(NMe2)2: the quintet is lower in r²SCAN-D4, by up to 0.09 eV. The relaxed W(NMe2)2 is taken as the triplet in every method. The methods disagree on the spin of W(NMe2)2: the singlet is lower in r²SCAN-D4, by up to 0.10 eV. The relaxed W(NMe2)2 is taken as the triplet in every method.", "ωB97M-V": 6.33, "PBE0-D3(BJ)": 6.46, "r²SCAN-D4": 6.79, "B2GP-PLYP-D3(BJ)": 6.79}], "agreement": {"margin": 0.05, "all methods": {"on_each_member's_sign": {"agree": 3, "disagree": 0}, "on_each_pair's_order": {"agree": 2, "disagree": 1}}, "PBE0-D3(BJ) against ωB97M-V": {"on_each_member's_sign": {"agree": 3, "disagree": 0}, "on_each_pair's_order": {"agree": 2, "disagree": 1}, "mean_difference": 0.0233, "mean_absolute_difference_as_percent_of_the_mean_size": 4.9, "mean_absolute_difference_in_changes_between_members_as_percent_of_their_mean_size": 112.1}, "r²SCAN-D4 against ωB97M-V": {"on_each_member's_sign": {"agree": 3, "disagree": 0}, "on_each_pair's_order": {"agree": 2, "disagree": 1}, "mean_difference": 0.23, "mean_absolute_difference_as_percent_of_the_mean_size": 8.4, "mean_absolute_difference_in_changes_between_members_as_percent_of_their_mean_size": 156.1}, "B2GP-PLYP-D3(BJ) against ωB97M-V": {"on_each_member's_sign": {"agree": 3, "disagree": 0}, "on_each_pair's_order": {"agree": 3, "disagree": 0}, "mean_difference": 0.433, "mean_absolute_difference_as_percent_of_the_mean_size": 7.3, "mean_absolute_difference_in_changes_between_members_as_percent_of_their_mean_size": 6.1}, "CCSD(T) against ωB97M-V": {"on_each_member's_sign": {"agree": 2, "disagree": 0}, "on_each_pair's_order": {"agree": 1, "disagree": 0}, "mean_difference": 0.195, "mean_absolute_difference_as_percent_of_the_mean_size": 3.4, "mean_absolute_difference_in_changes_between_members_as_percent_of_their_mean_size": 29.4}}}, {"quantity": "the threshold at 0 K of dissociative ionisation, in eV", "methods_and_checks": ["A threshold is the least energy that an electron has to bring for the parts at rest, with no barrier or resonance calculated, and a negative one means that the step gives out energy. Single points in PySCF, in a triple-zeta basis with diffuse functions (quadruple zeta for CCSD(T)), on ωB97X-D3(BJ) structures, with a shared spin–orbit shift and, unless the value is vertical, zero-point energy. A member may never have been made. Each ion has the lowest form that any start reached. Other isomers weren't searched for, and may lie lower. The check that follows covers only the members that are marked as within it. On 16 measured thresholds of dissociative ionisation (of halomethanes, three hydrides and three carbonyls), ωB97M-V is off by a mean of 0.25 eV (2.1%), which passes the limit of 3% that was set beforehand, as do its trends."], "members": [{"member": "e⁻ + WO → W⁺ + O + 2 e⁻", "note": "The methods disagree on the spin of WO: the singlet is lower in r²SCAN-D4, by up to 0.03 eV. The relaxed WO is taken as the triplet in every method. CCSD(T) is unsure, since its triples move it by 0.89 eV for this value. Its own record has more doubts.", "ωB97M-V": 14.89, "PBE0-D3(BJ)": 14.62, "r²SCAN-D4": 14.85, "B2GP-PLYP-D3(BJ)": 15.16, "CCSD(T)": 15.04}, {"member": "e⁻ + WO(NMe2) → W(NMe2)⁺ + O + 2 e⁻", "ωB97M-V": 13.69, "PBE0-D3(BJ)": 13.51, "r²SCAN-D4": 13.8, "B2GP-PLYP-D3(BJ)": 13.87, "CCSD(T)": 13.76}], "agreement": {"margin": 0.05, "all methods": {"on_each_member's_sign": {"agree": 2, "disagree": 0}, "on_each_pair's_order": {"agree": 1, "disagree": 0}}, "PBE0-D3(BJ) against ωB97M-V": {"on_each_member's_sign": {"agree": 2, "disagree": 0}, "on_each_pair's_order": {"agree": 1, "disagree": 0}, "mean_difference": -0.225, "mean_absolute_difference_as_percent_of_the_mean_size": 1.6, "mean_absolute_difference_in_changes_between_members_as_percent_of_their_mean_size": 7.5}, "r²SCAN-D4 against ωB97M-V": {"on_each_member's_sign": {"agree": 2, "disagree": 0}, "on_each_pair's_order": {"agree": 1, "disagree": 0}, "mean_difference": 0.035, "mean_absolute_difference_as_percent_of_the_mean_size": 0.5, "mean_absolute_difference_in_changes_between_members_as_percent_of_their_mean_size": 12.5}, "B2GP-PLYP-D3(BJ) against ωB97M-V": {"on_each_member's_sign": {"agree": 2, "disagree": 0}, "on_each_pair's_order": {"agree": 1, "disagree": 0}, "mean_difference": 0.225, "mean_absolute_difference_as_percent_of_the_mean_size": 1.6, "mean_absolute_difference_in_changes_between_members_as_percent_of_their_mean_size": 7.5}, "CCSD(T) against ωB97M-V": {"on_each_member's_sign": {"agree": 2, "disagree": 0}, "on_each_pair's_order": {"agree": 1, "disagree": 0}, "mean_difference": 0.11, "mean_absolute_difference_as_percent_of_the_mean_size": 0.8, "mean_absolute_difference_in_changes_between_members_as_percent_of_their_mean_size": 6.7}}}, {"quantity": "the threshold at 0 K of dissociative attachment, with the electron on what remains, in eV", "methods_and_checks": ["A threshold is the least energy that an electron has to bring for the parts at rest, with no barrier or resonance calculated, and a negative one means that the step gives out energy. Single points in PySCF, in a triple-zeta basis with diffuse functions (quadruple zeta for CCSD(T)), on ωB97X-D3(BJ) structures, with a shared spin–orbit shift and, unless the value is vertical, zero-point energy. A member may never have been made. Each ion has the lowest form that any start reached. Other isomers weren't searched for, and may lie lower. Thresholds of attachment aren't checked against measurements."], "members": [{"member": "e⁻ + WO → W⁻ + O", "note": "The methods disagree on the spin of WO: the singlet is lower in r²SCAN-D4, by up to 0.03 eV. The relaxed WO is taken as the triplet in every method. The spin–orbit shift, which is only rough for a transition metal's ions, is 0.15 eV for this value.", "ωB97M-V": 6.25, "PBE0-D3(BJ)": 6.05, "r²SCAN-D4": 6.23, "B2GP-PLYP-D3(BJ)": 6.62, "CCSD(T)": 6.31}, {"member": "e⁻ + WO(NMe2) → W(NMe2)⁻ + O", "ωB97M-V": 6.72, "PBE0-D3(BJ)": 6.92, "r²SCAN-D4": 7.28, "B2GP-PLYP-D3(BJ)": 7.19, "CCSD(T)": 6.87}], "agreement": {"margin": 0.05, "all methods": {"on_each_member's_sign": {"agree": 2, "disagree": 0}, "on_each_pair's_order": {"agree": 1, "disagree": 0}}, "PBE0-D3(BJ) against ωB97M-V": {"on_each_member's_sign": {"agree": 2, "disagree": 0}, "on_each_pair's_order": {"agree": 1, "disagree": 0}, "mean_difference": 0.0, "mean_absolute_difference_as_percent_of_the_mean_size": 3.1, "mean_absolute_difference_in_changes_between_members_as_percent_of_their_mean_size": 85.1}, "r²SCAN-D4 against ωB97M-V": {"on_each_member's_sign": {"agree": 2, "disagree": 0}, "on_each_pair's_order": {"agree": 1, "disagree": 0}, "mean_difference": 0.27, "mean_absolute_difference_as_percent_of_the_mean_size": 4.5, "mean_absolute_difference_in_changes_between_members_as_percent_of_their_mean_size": 123.4}, "B2GP-PLYP-D3(BJ) against ωB97M-V": {"on_each_member's_sign": {"agree": 2, "disagree": 0}, "on_each_pair's_order": {"agree": 1, "disagree": 0}, "mean_difference": 0.42, "mean_absolute_difference_as_percent_of_the_mean_size": 6.5, "mean_absolute_difference_in_changes_between_members_as_percent_of_their_mean_size": 21.3}, "CCSD(T) against ωB97M-V": {"on_each_member's_sign": {"agree": 2, "disagree": 0}, "on_each_pair's_order": {"agree": 1, "disagree": 0}, "mean_difference": 0.105, "mean_absolute_difference_as_percent_of_the_mean_size": 1.6, "mean_absolute_difference_in_changes_between_members_as_percent_of_their_mean_size": 19.1}}}]}